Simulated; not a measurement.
{"formula": "RuAsTe", "space_group": "P2_1/c", "property": "point defect", "of": {"defect": "Sb on Te's site"}, "method": {"name": "r²SCAN supercell at one k-point, searched from several starting structures in PBEsol, corrected for its size, and set against HSE06's band edges", "program": "VASP 6.6.1, with our DFT code for the band edges and the permittivity, and pydefect 0.10.1 for the correction", "known_error": "Twenty-four acceptors' levels were 0.26 eV from measured ones on average, and mostly too deep; formation energies were 0.5 eV off for Schottky and Frenkel pairs, nearly all in halides, and a like calculation of neutral oxygen vacancies was 0.8 eV off."}, "notes": ["Charges from +1 to −1 were calculated, in a supercell of 48 atoms whose images lie 9.5 Å apart. There, at one mean-value k-point, away from Γ, VASP relaxed ten defect structures with PBEsol, and then, with r²SCAN, the best at each charge that the defect held. A relaxation stops, often at its first step in the second functional, once it is predicted to gain under 4 meV more in the first or 8 meV in the second, and that gain is counted. One that runs out of steps may have up to 50 meV left. The size correction (after Kumagai and Oba) uses a static permittivity of 23 to 28 by axis.", "This method has missed carriers that trap themselves on low-spin Co in its oxides, so it may miss one on Ru here, and a level near a band edge may in truth be deeper."], "caution": "Some of these results are doubtful; see the notes after them.", "structure": {"cell": {"a": 6.396, "b": 6.327, "c": 6.439, "beta": 113.39}, "sites": [["Ru", "4e", 0.215, 0.009, 0.2056], ["As", "4e", 0.1462, 0.1436, 0.8309], ["Te", "4e", 0.344, 0.6247, 0.134]], "relaxed_in": "r²SCAN", "starting_structure": "a calculated one from the Materials Project"}, "values": {"host_band_gap_eV": 1.64, "stable_charges": [0, -1], "transition_levels": [{"charges": "0/-1", "above_valence_band_eV": 0.04, "below_conduction_band_eV": 1.6, "kind": "probably a shallow acceptor"}], "formation_energy_with_fermi_level_at_valence_band_top_eV": {"0": 0.89, "-1": 0.93}, "formation_energy_with_fermi_level_in_mid_gap_eV": 0.11, "growth_for_these_energies": {"favours_the_defect": "most", "chemical_potentials_from_elements_at_0_K_eV": {"Sb": 0.0, "Te": -0.32}, "in_equilibrium_with": ["solid RuAs₂ from the Materials Project", "solid RuSb₂ from the Materials Project"]}, "unpaired_electrons": {"0": 1, "-1": 0}}, "ground_state": {"method": "r²SCAN", "program": "our DFT code", "energy_above_hull_meV_per_atom": 0, "magnetic_order": "none"}, "notes_on_the_results": {"notes": ["Aligned by the mean electrostatic potential, HSE06's valence-band top lies 0.35 eV below r²SCAN's, and its conduction-band bottom 0.22 eV above r²SCAN's, whose gap is 1.08 eV with the supercell's settings. These values leave out spin–orbit coupling, which narrows the ground state's gap by 0.04 eV. Unless it is said below, a deep level stays put while those edges move, so its depth changes by that edge's shift.", "At a charge of 0 the hole has a wide orbital made of the band's own states, so that hole's energy is counted from the valence-band top, and moves with it from r²SCAN to HSE06.", "At a charge of −1, it has 3 Ru at 2.67 to 2.71 Å and 1 As at 2.67 Å, where Te had 3 Ru at 2.67 to 2.69 Å and 1 As at 2.71 Å. At a charge of 0, with one unpaired electron and 43% of the atoms' spin on three Ru, it has 3 Ru at 2.65 to 2.76 Å and 1 As at 2.67 Å, where Te had 3 Ru at 2.67 to 2.69 Å and 1 As at 2.71 Å.", "With the Fermi level at the valence-band top, the formation energy is 1.00 eV at a charge of +1. By these runs that charge is never stable, and in a larger cell the defect may not keep it.", "With the Fermi level less than 0.71 eV below the conduction-band bottom its energy is below zero, so it would form until it had pushed the Fermi level back.", "The level (0/−1) is probably shallow, since nearly all of its depth is the correction for the cell's size. Only the nearest neighbours are listed, so longer bonds may be left out.", "The remaining notes are on the crystal's structure and ground state.", "Without spin–orbit coupling, a narrow gap in r²SCAN of a compound of Sb, Te, Hg or Tl can be too wide as well as too narrow."]}, "run_times": {"this_property": ["Our DFT code, r²SCAN single point (12 atoms, 40 k-points): 11 s on 4 vCPUs (Intel Xeon 6975P-C).", "Our DFT code, HSE06 single point with band energies (12 atoms, 72 k-points, bands at 6 k-points): 6.1 min on 16 vCPUs (Intel Xeon).", "Our DFT code, r²SCAN single point with band energies (12 atoms, 80 k-points, bands at 4 k-points): 11 s on 4 vCPUs (Intel Xeon).", "Our DFT code, r²SCAN DFPT Γ-point phonons, permittivity and Born charges with their ground state (12 atoms, 96 k-points, further k-points of its own for the field's response): 6 s on one H100 GPU.", "pydefect, finite-size charge corrections, 10 runs: 2 to 3 s each on 4 vCPUs, summing to 24 s.", "Its runs, timed or not, include those on the perfect crystal, and any on an element, but not those behind its hull of competing phases."]}}